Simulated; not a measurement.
{"formula": "KTl2BiBr6", "space_group": "R3", "property": "band gap", "method": {"name": "HSE06, without phonons or spin–orbit coupling, but for the values that name the coupling", "program": "dft", "known_error": "In our tests on ten halides of Tl or Pb, HSE06 without spin–orbit coupling missed the measured gap by 0.3 eV on average, either way."}, "notes": ["The change that spin–orbit coupling makes to the gap is from HSE06 made self-consistent with it.", "In our tests on five halides of Tl or Pb, HSE06's gap with the coupling was 0.4 to 1.0 eV narrower than the measured one.", "Coordinates of k are in the reciprocal axes of the conventional cell."], "caution": "The crystal's structure or ground state is in some doubt; see the notes after the results.", "values": {"band_gap_eV": 3.96, "gap_type": "direct", "valence_top_at": "zone-boundary point k = (0, 0, 1.5)", "conduction_bottom_at": "zone-boundary point k = (0, 0, 1.5)", "least_direct_gap_eV": 3.96, "band_gap_with_spin_orbit_eV": 3.05, "gap_type_with_spin_orbit": "indirect", "least_direct_gap_with_spin_orbit_eV": 3.08}, "structure": {"cell": {"a": 8.225, "c": 19.026}, "sites": [["K", "3a", 0, 0, 0], ["Tl", "3a", 0, 0, 0.2212], ["Tl", "3a", 0, 0, 0.7373], ["Bi", "3a", 0, 0, 0.5134], ["Br", "9b", 0.0184, 0.738, 0.6071], ["Br", "9b", 0.0681, 0.3426, 0.1021]], "relaxed_in": "r²SCAN+rVV10", "starting_structure": "a calculated one from the Alexandria database"}, "ground_state": {"method": "r²SCAN+rVV10", "program": "dft", "energy_above_hull_meV_per_atom": 53, "band_gap_eV": 3.47, "band_gap_with_spin_orbit_eV": 2.59, "magnetic_order": "none"}, "notes_on_the_results": {"notes": ["The remaining notes are on the crystal's structure and ground state.", "The crystal's relaxation moved far from the starting structure."]}, "run_times": {"this_property": ["HSE06 single point with band energies, 2 runs (10 atoms, 16 k-points, bands at 3 k-points): 25 to 32 s each on 16 vCPUs (Intel Xeon).", "HSE06+SOC single point with band energies (10 atoms, 16 k-points, bands at 3 k-points): 5.3 min on 16 vCPUs (Intel Xeon).", "Together these used 1.7 vCPU-hours."]}}